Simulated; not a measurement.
{"formula": "Cu10Te4S13", "space_group": "Cm", "property": "point defect", "of": {"defect": "interstitial Te"}, "method": {"name": "HSE06 supercell at one k-point, with the atoms held where r²SCAN left them after a search in PBEsol, and corrected for its size", "program": "VASP 6.6.1, with our DFT code for the band gap and the permittivities, our DFT code for the step to the valence-band top, and pydefect 0.10.1 for the correction", "known_error": "This sort of defect wasn't checked systematically, but donors' levels deeper than 0.1 eV were 0.3 eV from measured ones on average, and anion vacancies' 0.5 eV. Any check of this hybrid's levels against measurement, here or in the notes, used r²SCAN's step from the supercell's highest filled level to the valence-band top. None was repeated with the hybrid's own step, which is used here. That step is calculated in our DFT code, and is taken to be the same in VASP."}, "notes": ["Charges from +4 to 0 were calculated, in a supercell of 54 atoms whose images lie 10.1 Å apart. There, at one mean-value k-point, away from Γ, VASP relaxed 21 defect structures with PBEsol, and then, with r²SCAN, the best at each charge that the defect held. A relaxation stops, often at its first step in the second functional, once it is predicted to gain under 4 meV more in the first or 8 meV in the second, and that gain is counted. One that runs out of steps may have up to 50 meV left. The size correction (after Kumagai and Oba) uses a static permittivity of 12.5 to 13.7 by axis.", "Each charge's spin was chosen at a k-point that splits degenerate levels, and in PBEsol unless another came close there, so a higher one may be the true one. Only its likeliest places were calculated, so a lower one may have been missed. Only the nearest neighbours are listed, so longer bonds may be left out.", "The remaining notes are on the crystal's structure and ground state.", "r²SCAN puts Cu's and Ag's filled d levels too high, so such a compound's gap is typically 0.6 to 1.1 eV too narrow, and can close."], "caution": "Some of these results are doubtful; see the notes after them.", "structure": {"cell": {"a": 10.142, "b": 14.619, "c": 8.914, "beta": 124.49}, "sites": [["Cu", "2a", 0, 0, 0], ["Cu", "2a", 0.4311, 0, 0.9897], ["Cu", "4b", 0.0952, 0.3742, 0.7456], ["Cu", "4b", 0.2147, 0.2545, 0.4976], ["Cu", "4b", 0.3305, 0.1098, 0.2265], ["Cu", "4b", 0.3356, 0.3747, 0.2451], ["Te", "2a", 0.2112, 0, 0.5283], ["Te", "2a", 0.6991, 0, 0.4696], ["Te", "4b", 0.4698, 0.2646, 0.9831], ["S", "2a", 0.2286, 0, 0.02], ["S", "2a", 0.7419, 0, 0.7711], ["S", "2a", 0.9631, 0, 0.2229], ["S", "4b", 0.0781, 0.3867, 0.9921], ["S", "4b", 0.1995, 0.2363, 0.7438], ["S", "4b", 0.3419, 0.1263, 0.4807], ["S", "4b", 0.3693, 0.3747, 0.5203], ["S", "4b", 0.453, 0.2401, 0.2453]], "relaxed_in": "r²SCAN", "starting_structure": "a calculated one from the Open Quantum Materials Database"}, "values": {"host_band_gap_eV": 1.25, "stable_charges": [0], "further_charges_may_be_stable": true, "transition_levels": []}, "ground_state": {"method": "r²SCAN", "program": "our DFT code", "energy_above_hull_meV_per_atom": 19, "magnetic_order": "none"}, "notes_on_the_results": {"notes": ["VASP then ran HSE06 on three of the defect's structures and on the perfect cell, with the atoms held. Those are the states that were stable in r²SCAN or might become so, and the hybrid hasn't tested any other charge. The valence-band top is the perfect cell's highest level, moved by HSE06's own step from its k-point to the true top, and the gap of 1.2 eV is HSE06's by our DFT code. These values leave out spin–orbit coupling, which narrows the ground state's gap by 0.02 eV. The step from the perfect cell's highest filled level to the valence-band top is 0.29 eV, by two HSE06 runs in our DFT code on r²SCAN's structures: the perfect supercell at its one k-point, and the crystal's own cell on a k-mesh. Having only one k-point shifts that level, usually downwards through the exact exchange, and counting the step from it cancels that error.", "A charge of +1 or +2 isn't counted, since its last carriers may belong to the host, and stay near the defect only in so small a cell. But it may be a real state of the defect.", "As the Fermi level rises through the gap, the defect's charge seems to go from +2 to +1, then 0. (+2/+1) isn't settled, and came out 0.34 eV above the valence-band top and 0.91 eV below the conduction-band bottom. (+1/0) isn't settled, and came out 0.48 eV above the valence-band top and 0.77 eV below the conduction-band bottom. No negative state was found to be stable in the gap.", "Counting from the valence-band top, the study from r²SCAN's energies, in the same gap, has (+2/0) at 0.56 eV. Not all of that study's levels are settled.", "At a charge of +2, it has 3 S at 2.54 to 2.81 Å and 1 Cu at 2.94 Å. At a charge of +1, with one unpaired electron and 41% of the atoms' spin on two Te, it has 1 S at 2.36 Å and 1 Cu at 2.78 Å. At a charge of 0, it has 2 S at 2.35 to 2.73 Å, and one S atom has moved 0.8 Å away from it.", "No run was made at a negative charge, since the search stops where PBEsol shows no level of the defect's own for more electrons, so such a state isn't ruled out."]}, "run_times": {"this_property": ["Our DFT code, HSE06 single point with band energies (27 atoms, 3×3×3 k-mesh, bands at 5 k-points): 6.3 min on 32 vCPUs (AMD EPYC).", "Our DFT code, r²SCAN single point with band energies (27 atoms, 32 k-points, bands at 4 k-points): 13 s on 16 vCPUs (AMD EPYC).", "Our DFT code, r²SCAN DFPT Γ-point phonons, permittivity and Born charges with their ground state (27 atoms, 45 k-points, 135-point k-mesh for the density and further k-points of its own for the field's response): 14 min on 16 vCPUs (AMD EPYC).", "pydefect, finite-size charge corrections, 22 runs: 2 to 3 s each on 4 vCPUs (AMD EPYC), summing to 49 s.", "Our DFT code, HSE06 single point of the perfect supercell for the step to the valence-band top (54 atoms, 1 k-point): 37 s on 16 vCPUs (Intel Xeon).", "Our DFT code, HSE06 single point with band edges for the step to the valence-band top (27 atoms, 64 k-points): 2.9 min on 16 vCPUs (Intel Xeon).", "Its runs, timed or not, include those on the perfect crystal, and the semilocal search for the defect's structures."]}}